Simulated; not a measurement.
{"formula": "CaGe2O5", "space_group": "Pbam", "property": "surface energy and band edges", "of": {"face": "(2 0 1)", "termination": "O, with CaGe2O2 at 0.76 Å beneath it as cut"}, "method": {"name": "r²SCAN on a slab, with HSE06 for the band edges that are marked so", "program": "dft", "known_error": "In our tests on ten faces, ionisation energies were on average 0.4 eV off in HSE06 and 0.8 in r²SCAN, and up to 1.1 and 1.7 too low (MgO), and seven faces' affinities 0.3 and 0.4 eV off on average, and up to 0.9 and 1.2; the surface energy is untested."}, "notes": ["The band edges are the crystal's own, and leave out the face's states in the gap.", "The cut isn't flat, but goes round some atoms.", "The cut breaks 10.7 Ca–O (2.38 to 2.53 Å) and 10.7 Ge–O (1.87 to 1.94 Å) bonds per nm², for the two new faces together.", "The slab is bare and stoichiometric. A learned potential (PET-OMat) chose its cut and starting positions, from which r²SCAN relaxed it, with its middle held. A reconstruction may have been missed.", "The remaining notes are on the crystal's structure and ground state.", "The measured crystal that matches it was made under high pressure, and may be only metastable at normal pressure.", "The gap in r²SCAN is typically 20 to 30% too narrow, by our tests."], "structure": {"cell": {"a": 7.314, "b": 8.294, "c": 5.722}, "sites": [["Ca", "4g", 0.1352, 0.3337, 0], ["Ge", "4e", 0, 0, 0.2466], ["Ge", "4h", 0.1086, 0.6458, 0.5], ["O", "4f", 0, 0.5, 0.2918], ["O", "4g", 0.1573, 0.0552, 0], ["O", "4h", 0.1567, 0.0719, 0.5], ["O", "8i", 0.1057, 0.7926, 0.2602]], "relaxed_in": "r²SCAN", "starting_structure": "a measured one from the Crystallography Open Database", "slab": {"atoms": 192, "thickness_A": 18.5, "surface_cell": {"a": 8.29, "b": 13.58, "gamma": 90.0}}}, "values": {"surface_energy_J_per_m2": 1.09, "ionisation_energy_eV": 7.57, "electron_affinity_eV": 3.8, "ionisation_energy_hse06_eV": 8.35, "electron_affinity_hse06_eV": 3.47, "gap_at_face_eV": 3.16, "filled_surface_states_above_valence_top_eV": 0.62, "tensile_surface_stress_averaged_over_directions_N_per_m": 1.3, "outer_atoms_move_out_from_slab_middle_A": {"O": 0.18}}, "ground_state": {"method": "r²SCAN", "program": "dft", "energy_above_hull_meV_per_atom": 0, "magnetic_order": "none"}, "notes_on_the_results": {"notes": ["Another cut of this face gives 1.2 J/m²."]}, "run_times": {"this_property": ["The learned potential PET-OMat, first guess at the structure, which DFT may not use (32 atoms): 13 s on 4 vCPUs (AMD EPYC).", "The learned potential PET-OMat, screening and relaxations of candidate slabs, 3 runs (at most 128 atoms): from 3.3 min (1 face) to 11 min (13 faces) on 16 vCPUs, summing to 18 min.", "r²SCAN relaxation in a fixed cell, 9 runs (cell with vacuum): from 26 s (64 atoms, 6 k-points, 6 steps) to 2.8 min (192 atoms, 4 k-points, 6 steps) on 16 vCPUs (AMD EPYC), summing to 12 min.", "r²SCAN single point, 12 runs (cell with vacuum): from 16 s (64 atoms, 6 k-points) to 2.2 min (192 atoms, 6 k-points) on 16 vCPUs (AMD EPYC), summing to 10 min.", "r²SCAN single point, 4 runs: from 17 s (32 atoms, 48 k-points) to 52 s (64 atoms, 6 k-points, cell with vacuum) on 4 vCPUs (AMD EPYC), summing to 1.8 min.", "r²SCAN single point with band energies, 4 runs (cell with vacuum): from 1.9 min (96 atoms, 12 k-points, bands at 29 k-points) to 5.6 min (192 atoms, 6 k-points, bands at 14 k-points) on 16 vCPUs (AMD EPYC), summing to 15 min.", "r²SCAN single point with band energies, 2 runs (32 atoms, bands at 1 k-point): 13 s (16 k-points) and 14 s (24 k-points) on 4 vCPUs (AMD EPYC).", "HSE06 single point with band energies (32 atoms, 16 k-points, bands at 1 k-point): 21 s on 16 vCPUs (AMD EPYC).", "HSE06 single point, 2 runs (128 atoms, 2 k-points, cell with vacuum): 40 to 58 min each on 32 vCPUs (Intel Xeon).", "HSE06 single point, 2 runs (64 atoms, 6 k-points, cell with vacuum): 11 to 12 min each on 16 vCPUs (AMD EPYC).", "Together these used 73 vCPU-hours.", "These runs were for 5 cuts of its faces together."]}}